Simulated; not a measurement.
{"formula": "Rb2Se3", "space_group": "Cmc2_1", "property": "surface energy and band edges", "of": {"face": "(1 1 0)", "termination": "Rb, with Se at 0.10 Å and Se at 1.32 Å beneath it as cut"}, "method": {"name": "r²SCAN+rVV10 on a slab, with HSE06 for the band edges that are marked so", "program": "dft", "known_error": "In our tests on ten faces, ionisation energies were on average 0.4 eV off in HSE06 and 0.8 in r²SCAN, and up to 1.1 and 1.7 too low (MgO), and seven faces' affinities 0.3 and 0.4 eV off on average, and up to 0.9 and 1.2; the surface energy is untested."}, "notes": ["The cut breaks 15.3 Rb–Se (3.43 to 4.23 Å) bonds per nm², besides 7.6 Rb–Se (4.34 to 4.42 Å) contacts, for the two new faces together.", "The slab is bare and stoichiometric. A learned potential (PET-OMat) chose its cut and starting positions, from which r²SCAN+rVV10 relaxed it, with its middle held. A reconstruction may have been missed."], "caution": "The crystal's structure or ground state is in some doubt; see the notes after the results.", "structure": {"cell": {"a": 7.766, "b": 10.853, "c": 7.838}, "sites": [["Rb", "4a", 0, 0.0802, 0], ["Rb", "4a", 0, 0.402, 0.2209], ["Se", "4a", 0, 0.2893, 0.6699], ["Se", "8b", 0.2411, 0.3377, 0.8473]], "relaxed_in": "r²SCAN+rVV10", "starting_structure": "a measured one from the Crystallography Open Database", "slab": {"atoms": 30, "thickness_A": 18.9, "surface_cell": {"a": 6.67, "b": 7.84, "gamma": 90.0}}}, "values": {"surface_energy_J_per_m2": 0.27, "ionisation_energy_eV": 4.08, "electron_affinity_eV": 3.13, "ionisation_energy_hse06_eV": 4.44, "electron_affinity_hse06_eV": 2.87, "gap_at_face_eV": 0.96, "tensile_surface_stress_averaged_over_directions_N_per_m": 0.1, "outer_atoms_move_out_from_slab_middle_A": {"Rb": -0.12}}, "ground_state": {"method": "r²SCAN+rVV10", "program": "dft", "energy_above_hull_meV_per_atom": 0, "magnetic_order": "none"}, "notes_on_the_results": {"notes": ["The remaining notes are on the crystal's structure and ground state.", "At its size, the gap in r²SCAN+rVV10 is typically 20 to 40% too narrow, by our tests, and can be under half the real one."]}, "run_times": {"this_property": ["The learned potential PET-OMat, first guess at the structure, which DFT may not use (10 atoms): 9 s on 4 vCPUs (AMD EPYC).", "The learned potential PET-OMat, screening and relaxations of candidate slabs, 5 runs (at most 128 atoms): from 44 s (1 face) to 4.5 min (13 faces) on 16 vCPUs, summing to 11 min.", "r²SCAN+rVV10 relaxation in a fixed cell, 6 runs (cell with vacuum): from 24 s (20 atoms, 12 k-points, 5 steps) to 42 s (40 atoms, 9 k-points, 5 steps) on 16 vCPUs (AMD EPYC), summing to 3.4 min.", "r²SCAN+rVV10 single point, 23 runs: from 16 s (30 atoms, 9 k-points, cell with vacuum) to 12 min (100 atoms, 30 k-points, cell with vacuum) on 16 vCPUs (AMD EPYC), summing to 47 min.", "r²SCAN+rVV10 single point, 6 runs: from 25 s (10 atoms, 5×5×5 k-mesh) to 38 s (10 atoms, 105 k-points) on 4 vCPUs (AMD EPYC), summing to 3.1 min.", "r²SCAN+rVV10 single point with band energies, 3 runs (bands at 16 k-points, cell with vacuum): from 49 s (30 atoms, 20 k-points) to 81 s (40 atoms, 16 k-points) on 16 vCPUs (AMD EPYC), summing to 3.5 min.", "r²SCAN+rVV10 single point with band energies, 2 runs (10 atoms, bands at 1 k-point): 15 s (48 k-points) and 17 s (64 k-points) on 4 vCPUs (AMD EPYC).", "HSE06 single point with band energies (10 atoms, 48 k-points, bands at 1 k-point): 21 s on 16 vCPUs (AMD EPYC).", "HSE06 single point, 3 runs (9 k-points, cell with vacuum): from 60 s (20 atoms) to 2.5 min (30 atoms) on 16 vCPUs (AMD EPYC), summing to 5.6 min.", "Together these used 19 vCPU-hours.", "These runs were for 9 cuts of its faces together."]}}